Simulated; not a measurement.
{"formula": "BiNiIrO6", "space_group": "P4_2nm", "property": "phonon spectrum", "method": {"name": "harmonic phonons by finite displacements in r²SCAN+U", "program": "The DFT code for the forces and phonopy 4.13 for the interpolation, with our own scripts for the force constants and sums", "known_error": "In our tests of r²SCAN on magnetic insulators, mostly with a U, the highest optical frequency at Γ, without any longitudinal shift, was typically 1% from the measured one and at worst 35% (17 crystals), and the entropy, which lacks the spins' part, up to 22% too low (4)."}, "notes": ["The force constants are from frozen waves at 6 distinct wavevectors, on a superlattice that is at least 9 Å across.", "The LO–TO splitting is from Born charges and ε∞ found by perturbation theory with PBEsol+U, on the crystal as relaxed in PBEsol+U, with a U of 2.5 eV on Ir and 6.2 eV on Ni, so the longitudinal modes and the highest frequency are less sure than the rest.", "On a superlattice under 10 Å across the displacements may be off by 5% or more, since it has few of the long waves on which they rest.", "The sums over the modes are given whether or not the crystal survives to each temperature, and leave out anharmonicity, thermal expansion and the spins' part.", "An instability between the calculated wavevectors could be missed, as could a weak one to a uniform strain.", "The Debye temperature is that of a Debye spectrum with the same mean frequency, and can lie far from the usual one, which rests on the sound waves.", "The dispersion's lines are in the reciprocal axes of the conventional cell, and run from Γ up to the wave that doubles the primitive cell. A point with * is interpolated, which is least sure for the lowest branches, and can make a real mode imaginary. At ζ = 0 the longitudinal modes have their shift for that direction. On a superlattice under 10 Å across, a low mode with * can be off by half or more, as one was in our test of HfVGe.", "The vibrations are calculated without spin–orbit coupling, which can shift them with such heavy atoms.", "The remaining notes are on the crystal's structure and ground state.", "The magnetic orders were compared without spin–orbit coupling, which is strong on Ir, and can change which is lowest.", "r²SCAN+U can choose the wrong magnetic order, or give one to a crystal that really has none."], "caution": "The crystal's structure or ground state is in some doubt; see the notes after the results.", "structure": {"cell": {"a": 4.68, "c": 9.576}, "sites": [["Bi", "2a", 0, 0, 0], ["Ni", "2a", 0, 0, 0.3307], ["Ir", "2a", 0, 0, 0.6668], ["O", "4c", 0.18, 0.18, 0.503], ["O", "4c", 0.1938, 0.1938, 0.8176], ["O", "4c", 0.2079, 0.2079, 0.171]], "relaxed_in": "r²SCAN+U (U = 2.4 eV on Ni)", "starting_structure": "a calculated one from the Alexandria database"}, "values": {"has_imaginary_modes": false, "highest_frequency_cm-1": 719, "optical_frequencies_at_gamma_cm-1": [73, 73, 82, 119, 119, 134, 153, 153, 158, 193, 212, 218, 218, 220, 220, 251, 255, 257, 257, 268, 268, 273, 304, 308, 308, 332, 350, 442, 442, 462, 462, 465, 468, 495, 495, 497, 506, 523, 537, 537, 573, 573, 577, 616, 620, 639, 639, 655, 667, 707, 719], "frequencies_at_zone_boundary_cm-1": {"Z": [47, 47, 53, 53, 108, 108, 116, 116, 120, 120, 158, 158, 185, 185, 212, 212, 227, 227, 254, 254, 268, 268, 274, 274, 280, 280, 311, 311, 344, 344, 440, 440, 468, 468, 470, 470, 491, 491, 507, 507, 531, 531, 565, 565, 576, 576, 618, 618, 639, 639, 671, 671, 717, 717], "M": [64, 64, 85, 85, 103, 103, 129, 129, 154, 154, 196, 196, 201, 201, 210, 210, 212, 212, 250, 250, 261, 261, 264, 264, 286, 286, 291, 291, 341, 341, 447, 447, 459, 459, 470, 470, 483, 483, 499, 499, 525, 525, 530, 530, 574, 574, 642, 642, 650, 650, 671, 671, 714, 714], "A": [64, 64, 88, 88, 120, 120, 120, 137, 165, 165, 181, 183, 195, 197, 204, 204, 208, 208, 246, 246, 247, 254, 274, 275, 285, 286, 296, 296, 348, 348, 446, 446, 450, 465, 474, 474, 482, 488, 498, 498, 515, 522, 522, 533, 578, 578, 642, 642, 644, 657, 667, 675, 707, 717], "X": [86, 86, 106, 106, 124, 124, 134, 134, 146, 146, 156, 156, 179, 179, 198, 198, 231, 231, 245, 245, 258, 258, 272, 272, 276, 276, 316, 316, 341, 341, 435, 435, 462, 462, 474, 474, 478, 478, 505, 505, 531, 531, 576, 576, 606, 606, 618, 618, 651, 651, 668, 668, 703, 703], "R": [88, 88, 108, 108, 125, 125, 139, 139, 145, 145, 163, 163, 173, 173, 201, 201, 215, 215, 246, 246, 259, 259, 271, 271, 279, 279, 322, 322, 335, 335, 432, 432, 465, 465, 476, 476, 490, 490, 493, 493, 532, 532, 572, 572, 604, 604, 619, 619, 656, 656, 665, 665, 703, 703]}, "dispersion_cm-1": {"(ζ, 0, 0)": {"ζ = 0": [0, 0, 0, 73, 75, 82, 119, 124, 134, 153, 158, 162, 193, 212, 218, 219, 221, 222, 251, 255, 257, 257, 268, 273, 274, 304, 308, 332, 332, 350, 442, 442, 462, 463, 465, 468, 495, 496, 497, 506, 523, 537, 557, 573, 577, 611, 616, 620, 639, 655, 657, 667, 707, 719], "ζ = 1/4*": [52, 69, 81, 89, 94, 115, 119, 127, 132, 147, 158, 163, 186, 196, 210, 214, 223, 234, 246, 252, 255, 258, 267, 269, 276, 295, 310, 325, 335, 347, 438, 441, 461, 464, 465, 467, 487, 488, 500, 507, 522, 551, 566, 571, 582, 612, 617, 617, 650, 652, 661, 666, 704, 714], "ζ = 1/2": [86, 86, 106, 106, 124, 124, 134, 134, 146, 146, 156, 156, 179, 179, 198, 198, 231, 231, 245, 245, 258, 258, 272, 272, 276, 276, 316, 316, 341, 341, 435, 435, 462, 462, 474, 474, 478, 478, 505, 505, 531, 531, 576, 576, 606, 606, 618, 618, 651, 651, 668, 668, 703, 703]}, "(ζ, ζ, 0)": {"ζ = 0": [0, 0, 0, 73, 75, 82, 119, 124, 134, 153, 158, 162, 193, 212, 218, 219, 221, 222, 251, 255, 257, 257, 268, 273, 274, 304, 308, 332, 332, 350, 442, 442, 462, 463, 465, 468, 495, 496, 497, 506, 523, 537, 557, 573, 577, 611, 616, 620, 639, 655, 657, 667, 707, 719], "ζ = 1/4*": [52, 69, 75, 100, 112, 128, 128, 135, 142, 147, 155, 173, 173, 191, 211, 214, 220, 231, 250, 251, 254, 258, 265, 270, 283, 289, 300, 320, 336, 347, 437, 444, 461, 463, 466, 469, 482, 489, 498, 508, 522, 540, 547, 572, 582, 593, 626, 640, 640, 657, 660, 674, 702, 718], "ζ = 1/2": [64, 64, 85, 85, 103, 103, 129, 129, 154, 154, 196, 196, 201, 201, 210, 210, 212, 212, 250, 250, 261, 261, 264, 264, 286, 286, 291, 291, 341, 341, 447, 447, 459, 459, 470, 470, 483, 483, 499, 499, 525, 525, 530, 530, 574, 574, 642, 642, 650, 650, 671, 671, 714, 714]}, "(0, 0, ζ)": {"ζ = 0": [0, 0, 0, 73, 73, 82, 119, 119, 134, 153, 153, 158, 193, 218, 218, 220, 221, 221, 251, 255, 257, 257, 268, 268, 274, 304, 308, 308, 332, 350, 442, 442, 462, 462, 465, 483, 495, 495, 506, 506, 537, 537, 547, 573, 573, 577, 617, 620, 639, 639, 667, 672, 711, 719], "ζ = 1/4*": [26, 26, 57, 67, 67, 94, 117, 117, 135, 146, 156, 156, 180, 208, 214, 214, 225, 225, 255, 255, 262, 263, 268, 268, 276, 297, 309, 309, 337, 348, 441, 441, 465, 465, 466, 478, 493, 493, 507, 507, 534, 534, 553, 574, 574, 574, 617, 620, 639, 639, 669, 672, 713, 719], "ζ = 1/2": [47, 47, 53, 53, 108, 108, 116, 116, 120, 120, 158, 158, 185, 185, 212, 212, 227, 227, 254, 254, 268, 268, 274, 274, 280, 280, 311, 311, 344, 344, 440, 440, 468, 468, 470, 470, 491, 491, 507, 507, 531, 531, 565, 565, 576, 576, 618, 618, 639, 639, 671, 671, 717, 717]}}, "density_of_states": {"bin_width_cm-1": 40, "percent_of_modes": [0, 3, 6, 10, 6, 7, 13, 5, 5, 0, 2, 9, 7, 5, 5, 5, 7, 4]}, "mean_frequency_cm-1": 361, "mean_frequency_by_element_cm-1": {"Bi": 142, "Ni": 225, "Ir": 205, "O": 445}, "debye_temperature_of_the_mean_frequency_K": 692, "widest_gap_cm-1": 82, "branch_groups": [{"branches": 18, "range_cm-1": [0, 235], "kinetic_energy_percent": {"Bi": 30, "Ir": 24, "O": 23, "Ni": 22}}, {"branches": 12, "range_cm-1": [243, 350], "kinetic_energy_percent": {"O": 73, "Ni": 15}}, {"branches": 10, "range_cm-1": [432, 509], "kinetic_energy_percent": {"O": 95}}, {"branches": 12, "range_cm-1": [515, 675], "kinetic_energy_percent": {"O": 96}}, {"branches": 2, "range_cm-1": [701, 719], "kinetic_energy_percent": {"O": 99}}], "zero_point_energy_meV_per_atom": 67.0, "vibrational_free_energy_meV_per_atom": {"50 K": 67, "100 K": 65, "200 K": 57, "298 K": 40, "600 K": -45, "1000 K": -214}, "vibrational_entropy_J_per_K_mol_atoms": {"50 K": 1.2, "100 K": 4.7, "200 K": 12.4, "298 K": 19.2, "600 K": 34.2, "1000 K": 46.3}, "isochoric_heat_capacity_J_per_K_mol_atoms": {"50 K": 2.8, "100 K": 7.7, "200 K": 14.9, "298 K": 19.0, "600 K": 23.1, "1000 K": 24.2}, "isochoric_specific_heat_at_298_K_J_per_g_K": 0.307, "mean_on_site_force_constant_N_per_m": {"Bi": 342, "Ni": 195, "Ir": 684, "O": 215}, "rms_displacement_along_one_axis_at_298_K_Å": {"Bi": 0.059, "Ni": 0.064, "Ir": 0.051, "O": 0.08}, "rms_displacement_along_one_axis_at_0_K_Å": {"Bi": 0.027, "Ni": 0.038, "Ir": 0.025, "O": 0.055}, "rms_displacement_by_axis_at_298_K_Å": {"Bi": {"c": 0.052, "perpendicular to c": 0.063}, "Ni": {"c": 0.057, "perpendicular to c": 0.067}, "Ir": {"c": 0.047, "perpendicular to c": 0.053}, "O": {"c": 0.067, "perpendicular to c": 0.085}}}, "ground_state": {"method": "r²SCAN+U", "program": "dft", "energy_above_hull_meV_per_atom": 9, "magnetic_order": "antiferromagnetic"}, "notes_on_the_results": {"notes": ["The optical frequencies at Γ are without the shift of the longitudinal modes, which takes none above the highest.", "The zone's boundary is listed only where a wave doubles the cell. The softest mode there has 53% of its kinetic energy on Bi, 29% on Ir and 11% on O, and moves the atoms mostly perpendicular to c. Bi moves furthest.", "The forces are those of its calculated antiferromagnetic order at 0 K.", "The remaining notes are on the crystal's structure and ground state.", "The ground state's band edges weren't searched for again with spin–orbit coupling, so its gap with that may be too wide.", "The crystal has moments on Ir, which has no U, and in our tests on such compounds the gap in r²SCAN+U was typically a third of HSE06's."]}, "run_times": {"this_property": ["r²SCAN+U single point, 32 runs (spin-polarised): from 97 s (36 atoms, 256 k-points) to 9.8 min (72 atoms, 128 k-points) on 16 vCPUs (AMD EPYC), summing to 2.2 h.", "r²SCAN+U single point, 42 runs (72 atoms, 128 k-points, spin-polarised): 3.0 to 10 min each on 32 vCPUs (AMD EPYC), summing to 3.9 h.", "PBEsol+U single point, 6 runs (36 atoms, 32 k-points, spin-polarised): 21 to 46 s each on 4 vCPUs (AMD EPYC), summing to 3.1 min.", "PBEsol+U single point, 2 runs (36 atoms, spin-polarised): 19 s (100 k-points) and 21 s (128 k-points) on 16 vCPUs (AMD EPYC).", "PBEsol+U search for the lowest filling of the orbitals (36 atoms, 9 k-points, spin-polarised, light settings): 63 s on 4 vCPUs (AMD EPYC).", "PBEsol+U relaxation (36 atoms, 75 k-points, spin-polarised, 5 steps): 30 s on 16 vCPUs (AMD EPYC).", "PBEsol+U single point with band energies, 2 runs (36 atoms, 100 k-points, spin-polarised): 26 s (bands at 10 k-points) and 41 s (bands at 34 k-points) on 16 vCPUs (AMD EPYC).", "PBEsol+U DFPT permittivity and Born charges with their ground state (36 atoms, 100 k-points, further k-points of its own for the field's response, spin-polarised): 5.0 min on 16 vCPUs (AMD EPYC).", "phonopy, phonon spectrum and thermal properties from given force constants (18 atoms): 3 s on 4 vCPUs (AMD EPYC).", "phonopy, phonon density of states from given force constants (18 atoms): 2 s on 4 vCPUs (AMD EPYC).", "phonopy, phonon dispersion from given force constants (18 atoms): 2 s on 4 vCPUs (AMD EPYC).", "Together these used 164 vCPU-hours."]}}